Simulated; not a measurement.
{"formula": "CuNiSbS3", "space_group": "P2_12_12_1", "property": "Seebeck coefficient against doping and temperature", "of": {"carriers": "electrons"}, "method": {"name": "Boltzmann equation at a constant relaxation time, on r²SCAN's bands with spin–orbit coupling", "program": "The DFT code and BoltzTraP2 26.3.1", "known_error": "In our tests on 18 doped crystals with gaps under 1 eV in r²SCAN, it missed 76 measured coefficients by 24 μV/K in the median, and nine in ten by under 100. Our checks add no k-points between the lines that a note describes, so a value can occasionally be off by several times what they show, above all where many bands cross near an edge, as in a supercell."}, "notes": ["Each mass is that of one parabolic band with as many electrons and the same conductivity or Seebeck coefficient. Those are of the electrons alone, and count the undoped crystal's own among them.", "The values without an axis are for grains of all orientations side by side.", "While one sign of carrier conducts, the coefficient depends on how the relaxation time changes with energy, and not on its length. The second set of values has scattering in proportion to the density of states, which in doped crystals missed measurements by more, nearly always falling short, and sometimes had the wrong sign.", "The highest power factor is sought among the dopings of 10¹⁷ to 10²¹ per cm³ that give the coefficient the carriers' own sign, and leave the Fermi level within 0.5 eV of the gap.", "Doping only moves the Fermi level in the static crystal's bands, which is crude at 10²¹ per cm³. Phonon drag and polarons are left out, and whether the crystal can be so doped or so heated isn't calculated.", "The remaining notes are on the crystal's structure and ground state.", "r²SCAN puts Cu's and Ag's filled d levels too high, so such a compound's gap is typically 0.6 to 1.1 eV too narrow, and can close."], "caution": "Some of these results are doubtful; see the notes after them.", "values": {"net_doping_per_cm3": [1e+18, 1e+19, 1e+20, 1e+21], "seebeck_coefficient_microvolt_per_K": {"300 K": [-547, -354, -196, -90], "600 K": [-95, -432, -309, -139], "900 K": [20, -38, -282, -168]}, "seebeck_coefficient_with_scattering_by_density_of_states_microvolt_per_K": {"300 K": [-431, -238, -70, 5], "600 K": [-178, -338, -185, -44], "900 K": [-40, -81, -212, -91]}, "seebeck_coefficient_by_axis_microvolt_per_K": {"a": {"300 K": [-536, -344, -183, -71], "600 K": [30, -387, -291, -124], "900 K": [110, 56, -240, -156]}, "b": {"300 K": [-527, -334, -175, -89], "600 K": [-69, -417, -297, -135], "900 K": [65, 6, -268, -170]}, "c": {"300 K": [-570, -377, -218, -100], "600 K": [-215, -469, -325, -148], "900 K": [-80, -135, -313, -172]}}, "conductivity_over_relaxation_time_1e18_per_ohm_m_s": {"300 K": [0.033, 0.33, 2.8, 18], "600 K": [0.092, 0.2, 1.8, 13], "900 K": [0.77, 0.77, 1.4, 10]}, "conductivity_over_relaxation_time_by_axis_1e18_per_ohm_m_s": {"a": {"300 K": [0.033, 0.32, 2.7, 14], "600 K": [0.097, 0.18, 1.5, 10], "900 K": [0.78, 0.76, 1.2, 7.9]}, "b": {"300 K": [0.027, 0.27, 2.1, 11], "600 K": [0.066, 0.14, 1.2, 8.7], "900 K": [0.57, 0.56, 0.99, 6.9]}, "c": {"300 K": [0.039, 0.39, 3.7, 27], "600 K": [0.11, 0.29, 2.5, 21], "900 K": [0.96, 1.0, 2.1, 16]}}, "undoped_seebeck_coefficient_microvolt_per_K": {"300 K": -81, "600 K": 15, "900 K": 27}, "undoped_seebeck_coefficient_with_scattering_by_density_of_states_microvolt_per_K": {"300 K": -408, "600 K": -101, "900 K": -35}, "undoped_seebeck_coefficient_by_axis_microvolt_per_K": {"a": {"300 K": 147, "600 K": 136, "900 K": 116}, "b": {"300 K": -268, "600 K": 43, "900 K": 72}, "c": {"300 K": -226, "600 K": -111, "900 K": -73}}, "undoped_conductivity_over_relaxation_time_1e18_per_ohm_m_s": {"300 K": 0.00026, "600 K": 0.091, "900 K": 0.77}, "undoped_conductivity_over_relaxation_time_by_axis_1e18_per_ohm_m_s": {"a": {"300 K": 0.00033, "600 K": 0.099, "900 K": 0.78}, "b": {"300 K": 0.00018, "600 K": 0.065, "900 K": 0.57}, "c": {"300 K": 0.00028, "600 K": 0.11, "900 K": 0.96}}, "undoped_carriers_of_each_sign_per_cm3": {"300 K": 4400000000000000.0, "600 K": 2.4e+18, "900 K": 2.9e+19}, "fermi_level_above_the_conduction_band_bottom_eV": {"300 K": [-0.09, -0.03, 0.04, 0.14], "600 K": [-0.22, -0.15, -0.03, 0.11], "900 K": [-0.23, -0.22, -0.13, 0.06]}, "conductivity_mass_in_electron_masses": {"300 K": [0.85, 0.87, 0.99, 1.6], "600 K": [1.5, 1.5, 1.6, 2.1], "900 K": [2.2, 2.2, 2.3, 2.7]}, "seebeck_mass_in_electron_masses": {"300 K": [1.5, 1.6, 2.0, 3.2], "600 K": [2.5, 2.5, 2.5, 2.7], "900 K": [2.5, 2.5, 2.5, 2.4]}, "highest_power_factor_over_relaxation_time_1e10_W_per_m_K2_s": {"300 K": 16, "600 K": 27, "900 K": 30}, "doping_at_that_power_factor_per_cm3": {"300 K": 5e+20, "600 K": 6e+20, "900 K": 8e+20}, "seebeck_coefficient_at_that_power_factor_microvolt_per_K": {"300 K": -118, "600 K": -171, "900 K": -183}, "gap_of_these_bands_eV": 0.48}, "structure": {"cell": {"a": 4.907, "b": 7.44, "c": 12.326}, "sites": [["Cu", "4a", 0.0201, 0.1209, 0.4366], ["Ni", "4a", 0.0081, 0.6291, 0.7488], ["Sb", "4a", 0.0458, 0.1275, 0.1331], ["S", "4a", 0.2146, 0.1253, 0.9094], ["S", "4a", 0.223, 0.6296, 0.9075], ["S", "4a", 0.2191, 0.3768, 0.7045]], "relaxed_in": "r²SCAN", "starting_structure": "a calculated one from the Materials Project"}, "ground_state": {"method": "r²SCAN", "program": "dft", "energy_above_hull_meV_per_atom": 0, "magnetic_order": "none"}, "notes_on_the_results": {"notes": ["The undoped crystal's own electrons and holes change the coefficient by 10 μV/K or more up to 10¹⁹ per cm³ at 600 K and up to 10²⁰ at 900 K, and the second set's often at heavier doping and lower temperature too. Those values, of which some even have their sign reversed, hang on the gap, and on giving electrons and holes the same relaxation time. r²SCAN usually makes a gap too narrow.", "The bands have a gap of 0.48 eV, against a gap of 0.50 eV without spin–orbit coupling.", "The sums count the calculated bands' states within 1.2 eV of the band edges, with BoltzTraP2's limit on the Fermi function's argument (fd._FD_XMAX) set to 60. For the second set, our script finds the mean squared velocity at each energy in bins of 0.005 meV, on up to eight randomly shifted k-meshes.", "BoltzTraP2 interpolated the bands from 448 k-points that symmetry leaves distinct, and misses further points near the edges by about 1 meV. The crystal's lattice planes lie up to 12.3 Å apart, so each k-point near a band edge was put on a line of 12 across the zone, at right angles to those planes. As a check, the sums were repeated with lines of half as many, and with a Fourier series that is smoother from one line to the next, each time with other random shifts. That changes the given tables of Seebeck coefficients and conductivities by 3% or less, with a coefficient's size taken as at least 86 μV/K and at most 500.", "The undoped values hang on the gap, and the coefficient above all on the assumption that electrons and holes have the same relaxation time. At 600 and 900 K the two sets disagree even in its sign, so the bands alone don't settle it. At 300 K they hold only for a perfect crystal, since a real one's defects can outnumber so few carriers."]}, "run_times": {"this_property": ["r²SCAN+SOC single point with band energies, 3 runs (24 atoms, 40 k-points): from 62 s (bands at 28 k-points) to 3.0 min (bands at 126 k-points) on 16 vCPUs (AMD EPYC), summing to 6.1 min.", "r²SCAN+SOC single point with band energies, 2 runs (24 atoms, 40 k-points, bands at 134 k-points): 9.6 to 10 min each on 16 vCPUs (Intel Xeon).", "BoltzTraP2, band interpolation and Boltzmann transport, 3 runs (24 atoms, 38 bands): from 32 s (448 irreducible k-points) to 37 s (355 irreducible k-points) on 4 vCPUs (AMD EPYC), summing to 1.8 min.", "Together these used 7.1 vCPU-hours."]}}